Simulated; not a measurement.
{"conductor": "Ru (hcp)", "grain_boundary": "asymmetric 22° boundary (10 -9 -1 7)/(5 -11 6 7)", "guest": "C", "series": ["One C atom in each repeat of the asymmetric 22° boundary (10 -9 -1 7)/(5 -11 6 7) of Ru (hcp)"], "method_of_the_energies": "Plane-wave PAW DFT in our DFT code, at 0 K, without vibrations or spin–orbit coupling. The periodic cell has 272 atoms, and two boundaries about 16 Å apart, which an inversion makes alike. r²SCAN relaxed its atoms (to 0.015 eV/Å, on a coarser mesh, and without the program's test for saddles) and its third vector. The energies are single points on a mesh of 18 k-points in the whole zone, in a single layer along the normal, with a Gaussian smearing of 0.15 eV extrapolated to none, and with the search for lower electronic states on. Those in PBEsol and RPBE are on r²SCAN's structures, scaled evenly to each method's own bulk volume. The plane waves fade out smoothly around 540 eV in r²SCAN, 510 eV in PBEsol and 510 eV in RPBE. The segregation energy is the cost of moving the guest to the boundary from the perfect crystal, so a negative one favours the boundary. In the perfect crystal the guest has the lowest of 3 forms that r²SCAN relaxed, in holes that a learned potential proposed or in an atom's place. That cell is fixed, and has 144 sites and 66 k-points. Any of the host's atoms that are gained or lost count at the bulk's energy. The clean boundary has the same cutoffs and k-points.", "method_of_the_resistance": "Landauer transmission at zero bias between two semi-infinite perfect crystals, from plane-wave PAW DFT in our DFT code, in r²SCAN, PBEsol and LAK (the meta-GGA of Lebeda, Aschebrock and Kümmel), all on one structure. The junction's potential comes from a slab of 400 atoms, with about 15 Å or more of each crystal, k-points that span 38 Å or more, a Gaussian smearing of 0.1 eV and no search for lower electronic states. Each crystal's potential comes from a bulk run of its own. The plane waves fade out smoothly around 540 eV in r²SCAN, 510 eV in PBEsol and 570 eV in LAK. The conductance per area, G, is averaged over the electrons' energies at 300 K, with the atoms at rest, and is summed over 50 inequivalent k-points in r²SCAN, on a fixed mesh of 12×8. With G₁ and G₂ the perfect crystals' ballistic conductances, the specific resistance is 1/G − (1/G₁ + 1/G₂)/2, a formula that takes the arriving electrons' directions to be randomised. 1 fΩ m² is 10⁻¹⁵ Ω m². The junction is one boundary of the periodic cell, cut midway to the next on each side, and not relaxed again. The program's second, refined self-consistent run was left out.", "structure_found_by": "The clean boundary is the lowest that r²SCAN relaxed after a search on learned potentials. The learned potential PET-MAD relaxed one C atom in each of 159 of the boundary's holes, which gave 101 unlike sites that lie within 4 Å of its plane and beside a disturbed atom. This series takes that potential's three lowest, and others spread evenly over its ranks. This one was number 20 from the lowest, and r²SCAN relaxed it, with no annealing. The guests repeat with the cell.", "tests": "For three lone O and C atoms at such boundaries in Ru and Cu, finer meshes at the boundary changed the segregation energy by at most 0.025 eV (2.5%). A finer sum over k-points, with 15 Å of each crystal in place of 11, changed the added resistance by at most 3% of itself. Thicker grains weren't tested with a guest. Without one, grains about 1.7 times as thick changed the resistance by 7% in MoSi2, by 4% in Cu and by under 2% in seven other conductors. On 15 ordered grain boundaries in 11 conductors, 25 Å of each crystal in the slab changed the resistance by at most 0.5%. As a second code, SIESTA with TBtrans repeated 21 of our smaller general boundaries and faults in PBEsol, on the same structures and by the same formula. Of those, 9 had guests, and all were drawn at random. Our DFT code's whole resistance differed from SIESTA's by a median 0.9%, and by at most 19%.", "lab_check": "We found no usable measurement of what a known amount of an impurity adds to a boundary's resistance. On elemental metals' clean boundaries this method missed its lab check, as in earlier studies, since real polycrystals resisted up to several times as much. These energies haven't been compared with measurements.", "geometry": {"chosen": "At random, from the boundaries with unlike planes on the two sides that fit a small periodic cell, are turned by over 15° and lie over 10° from a symmetric one. It stands for a general boundary, but isn't a draw from a real film's.", "lower grain": {"plane": "(10 -9 -1 7)", "along_x": "[-1 -4 5 -3]"}, "upper grain": {"plane": "(5 -11 6 7)", "along_x": "[-4 -1 5 -3]"}, "disorientation_deg": 22, "that_smallest_equivalent_rotation's_axis_from_the_boundary's_normal_deg": 68, "largest_strain_of_either_grain_in_the_plane_percent": 0.0, "r²SCAN_lattice_constants_A": [2.704, 2.704, 4.262]}, "guests_per_nm2": 0.84, "segregation_energy_eV": {"r²SCAN": -1.33, "PBEsol": -1.33, "RPBE": -1.16}, "resistance": {"r²SCAN": {"specific_resistance_fOhm_m2": 0.665, "conductance_per_fOhm_m2": 0.7726, "perfect_crystal's_ballistic_conductance_per_fOhm_m2": {"lower grain": 1.57, "upper grain": 1.61}, "percent_of_channels_reflected": {"lower grain": 50.8, "upper grain": 52.0}, "percent_that_must_reflect_for_want_of_a_channel_at_the_same_wavevector_of_this_cell": {"lower grain": 2.0, "upper grain": 4.0}, "change_in_the_resistance_on_every_other_k_point_percent": 0.1}, "PBEsol": {"specific_resistance_fOhm_m2": 0.67, "conductance_per_fOhm_m2": 0.7675, "perfect_crystal's_ballistic_conductance_per_fOhm_m2": {"lower grain": 1.56, "upper grain": 1.6}, "percent_of_channels_reflected": {"lower grain": 50.9, "upper grain": 52.0}, "percent_that_must_reflect_for_want_of_a_channel_at_the_same_wavevector_of_this_cell": {"lower grain": 2.0, "upper grain": 5.0}, "change_in_the_resistance_on_every_other_k_point_percent": 0.1}, "LAK": {"specific_resistance_fOhm_m2": 0.667, "conductance_per_fOhm_m2": 0.7722, "perfect_crystal's_ballistic_conductance_per_fOhm_m2": {"lower grain": 1.57, "upper grain": 1.61}, "percent_of_channels_reflected": {"lower grain": 50.9, "upper grain": 52.1}, "percent_that_must_reflect_for_want_of_a_channel_at_the_same_wavevector_of_this_cell": {"lower grain": 2.0, "upper grain": 4.0}, "change_in_the_resistance_on_every_other_k_point_percent": 0.4}}, "its_range_across_methods_as_percent_of_their_mean": 0.8, "resistivity_that_one_such_boundary_across_a_line_every_10_nm_would_add_uOhm_cm": {"r²SCAN": 6.65, "PBEsol": 6.7, "LAK": 6.67}, "the_clean_boundary": {"r²SCAN_energy_J_m2": 2.03, "specific_resistance_fOhm_m2": {"r²SCAN": 0.662, "PBEsol": 0.668, "LAK": 0.664}}, "added_resistance": {"fOhm_m2": {"r²SCAN": 0.003, "PBEsol": 0.003, "LAK": 0.003}, "as_percent_of_the_clean": {"r²SCAN": 0.4, "PBEsol": 0.4, "LAK": 0.4}, "agreement": "It's within our margin of 1.5% in every method.", "fOhm_m2_on_every_other_k_point": {"r²SCAN": 0.006, "PBEsol": 0.006, "LAK": 0.007}}, "the_boundary": {"about": "In r²SCAN, against the perfect crystal with as many atoms. An atom is disturbed if its dozen or so nearest neighbours lie, as a root mean square, over 0.26 Å from their places on either side. Those counts, the distances and the holes are of the host's atoms alone. A guest's neighbours reach to 1.25 times its shortest bond to another element, allowing for the atoms' sizes.", "guests": [{"height_over_the_boundary's_plane_A": 0.9, "neighbours_A": [["Ru", 1.96], ["Ru", 2.0], ["Ru", 2.02], ["Ru", 2.08], ["Ru", 2.25]], "Voronoi_volume_A3": 9.8, "Bader_charge_e": -0.81}], "the_guest_in_the_bulk": {"sort": "an added atom", "neighbours_A": [["Ru", 2.0], ["Ru", 2.0], ["Ru", 2.0], ["Ru", 2.0], ["Ru", 2.0], ["Ru", 2.0]], "Voronoi_volume_A3": 8.0, "Bader_charge_e": -0.9}, "farthest_that_a_host_atom_moved_A": 0.42, "with_the_guests": {"repeat's_area_A2": 118.5, "excess_volume_A3_per_A2": 0.31, "disturbed_atoms_per_nm2": 33.7, "thickness_of_their_layer_A": 5.6, "change_in_pairs_within_3.24_A_per_nm2": {"Ru–Ru": -15.2}, "shortest_distances_A": {"Ru–Ru": {"here": 2.41, "in_the_bulk": 2.64}}, "roomiest_hole's_distance_to_its_atoms_A": {"here": 2.11, "in_the_bulk": 1.89}}, "clean": {"repeat's_area_A2": 118.5, "excess_volume_A3_per_A2": 0.27, "disturbed_atoms_per_nm2": 32.1, "thickness_of_their_layer_A": 5.0, "change_in_pairs_within_3.24_A_per_nm2": {"Ru–Ru": -13.5}, "shortest_distances_A": {"Ru–Ru": {"here": 2.38, "in_the_bulk": 2.64}}, "roomiest_hole's_distance_to_its_atoms_A": {"here": 2.12, "in_the_bulk": 1.89}}}, "structure": {"repeat_in_the_plane_A": [[8.3278, 0.0, 0.0], [3.4715, 14.2352, 0.0]], "lower_crystal": {"fills_the_heights_below_A": 0.0, "vectors_A": [[-8.3278, 0.0, 0.0], [-3.4715, -14.2352, 0.0], [-2.1951, 1.5626, 0.2277]], "atoms_A": [["Ru", 7.104, 7.653, -0.095], ["Ru", 6.452, 6.411, 2.144]]}, "atoms_between_A": [["Ru", 4.684, 6.589, 0.102], ["Ru", 4.904, 9.228, 0.146], ["Ru", 2.5, 8.154, 0.332], ["Ru", 2.724, 10.803, 0.381], ["Ru", 8.651, 9.709, 0.544], ["Ru", 8.858, 12.346, 0.576], ["Ru", 6.448, 11.28, 0.787], ["Ru", 6.65, 13.903, 0.831], ["Ru", 0.971, 1.227, 1.045], ["Ru", 4.24, 12.848, 1.05], ["Ru", 6.912, 0.154, 1.216], ["Ru", 7.124, 2.784, 1.261], ["Ru", 4.903, 4.344, 1.464], ["Ru", 4.724, 1.711, 1.468], ["Ru", 2.493, 3.276, 1.687], ["Ru", 2.722, 5.924, 1.736], ["Ru", 8.644, 4.846, 1.915], ["Ru", 8.856, 7.501, 1.957], ["Ru", 6.439, 6.405, 2.096], ["Ru", 6.675, 9.032, 2.158], ["Ru", 4.268, 7.977, 2.378], ["Ru", 4.483, 10.623, 2.452], ["Ru", 10.398, 9.563, 2.619], ["Ru", 10.609, 12.197, 2.701], ["Ru", 8.217, 11.072, 2.788], ["Ru", 8.442, 13.725, 2.85], ["Ru", 6.014, 12.673, 3.081], ["Ru", 2.719, 1.059, 3.109], ["Ru", 0.327, -0.013, 3.374], ["Ru", 8.889, 2.61, 3.375], ["Ru", 6.634, 4.196, 3.456], ["Ru", 6.481, 1.517, 3.528], ["Ru", 4.248, 3.104, 3.697], ["Ru", 4.5, 5.712, 3.745], ["Ru", 2.098, 4.678, 3.975], ["Ru", 2.273, 7.339, 4.007], ["Ru", 8.164, 6.246, 4.136], ["Ru", 8.425, 8.882, 4.224], ["Ru", 6.243, 10.397, 4.371], ["Ru", 6.035, 7.734, 4.378], ["Ru", 3.819, 9.391, 4.66], ["Ru", 4.043, 12.027, 4.773], ["Ru", 7.821, 12.409, 4.956], ["Ru", 9.983, 10.959, 4.971], ["Ru", 4.465, 0.84, 5.079], ["Ru", 10.203, 13.589, 5.162], ["Ru", 2.274, 2.413, 5.382], ["Ru", 5.556, 14.065, 5.387], ["Ru", 8.363, 4.053, 5.455], ["Ru", 6.061, 2.918, 5.604], ["Ru", 4.0, 7.094, 5.916], ["Ru", 3.847, 4.404, 5.984], ["Ru", 6.223, 5.506, 6.043], ["Ru", 8.272, 1.39, 6.107], ["Ru", 9.784, 6.228, 6.176], ["Ru", 10.222, 8.814, 6.348], ["Ru", 5.626, 9.07, 6.513], ["Ru", 7.783, 7.845, 6.578], ["Ru", 5.92, 11.754, 6.589], ["Ru", 3.477, 10.837, 7.042], ["Ru", 7.919, 13.477, 7.114], ["Ru", 8.339, 10.764, 7.144], ["Ru", 1.555, 4.025, 7.337], ["Ru", 4.016, 13.382, 7.366], ["Ru", 5.023, 1.737, 7.459], ["Ru", 7.197, 3.358, 7.829], ["Ru", 2.485, 0.979, 7.836], ["C", 7.362, 9.191, 7.939], ["Ru", 3.287, 5.831, 7.974], ["Ru", 10.039, 12.579, 8.15], ["Ru", 3.79, 8.463, 8.161], ["Ru", 7.897, 5.794, 8.172], ["Ru", 3.496, 3.312, 8.604], ["Ru", 7.294, 0.908, 8.646], ["Ru", 9.708, 7.59, 8.652], ["Ru", 5.728, 10.231, 8.695], ["Ru", 5.51, 5.072, 8.837], ["Ru", 6.355, 12.753, 8.985], ["Ru", 10.341, 10.144, 9.08], ["Ru", 6.019, 7.635, 9.293], ["Ru", 0.977, 2.591, 9.304], ["Ru", 4.913, 0.138, 9.508], ["Ru", 3.931, 11.872, 9.612], ["Ru", 1.616, 5.174, 9.74], ["Ru", 7.968, 9.33, 9.835], ["Ru", 5.624, 2.647, 9.914], ["Ru", 1.183, 0.13, 10.024], ["Ru", 3.608, 6.88, 10.212], ["Ru", 8.569, 11.874, 10.285], ["Ru", 7.568, 4.318, 10.365], ["Ru", 4.203, 9.396, 10.582], ["Ru", 3.186, 1.788, 10.623], ["Ru", 8.19, 6.845, 10.711], ["Ru", 10.559, 13.548, 10.753], ["Ru", 3.843, 4.327, 10.988], ["Ru", 6.186, 11.079, 11.067], ["Ru", 10.141, 8.536, 11.228], ["Ru", 7.751, 1.828, 11.229], ["Ru", 5.798, 6.044, 11.431], ["Ru", 6.846, 13.583, 11.475], ["Ru", 10.774, 11.066, 11.63], ["Ru", 1.415, 3.521, 11.726], ["Ru", 6.425, 8.553, 11.857], ["Ru", 5.356, 1.026, 11.978], ["Ru", 4.427, 12.756, 12.153], ["Ru", 2.057, 6.062, 12.168], ["Ru", 6.013, 3.568, 12.375], ["Ru", 8.377, 10.255, 12.397], ["Ru", 1.608, 1.029, 12.59], ["Ru", 4.031, 7.765, 12.653], ["Ru", 9.036, 12.771, 12.78], ["Ru", 7.978, 5.246, 12.856], ["Ru", 4.664, 10.288, 13.056], ["Ru", 3.596, 2.734, 13.087], ["Ru", 8.62, 7.775, 13.254], ["Ru", 7.538, 0.227, 13.299], ["Ru", 4.253, 5.262, 13.501], ["Ru", 6.631, 11.971, 13.552], ["Ru", 8.201, 2.759, 13.727], ["Ru", 10.585, 9.462, 13.749], ["Ru", 6.217, 6.958, 13.97], ["Ru", 3.822, 0.258, 13.972], ["Ru", 11.234, 11.986, 14.169], ["Ru", 1.843, 4.453, 14.232], ["Ru", 6.854, 9.482, 14.396], ["Ru", 5.794, 1.952, 14.459], ["Ru", 2.485, 6.987, 14.642], ["Ru", 4.881, 13.678, 14.675], ["Ru", 6.444, 4.483, 14.873], ["Ru", 8.827, 11.174, 14.883], ["Ru", 2.068, 1.97, 15.094], ["Ru", 4.454, 8.671, 15.131], ["Ru", 9.483, 13.701, 15.313], ["Ru", 8.406, 6.167, 15.358], ["Ru", 5.105, 11.2, 15.551], ["Ru", 4.039, 3.663, 15.595]], "upper_crystal": {"fills_the_heights_above_A": 15.679, "vectors_A": [[-8.3278, 0.0, 0.0], [-3.4715, -14.2352, 0.0], [-4.3766, -2.5046, 0.2277]], "atoms_A": [["Ru", 10.589, 9.464, 13.763], ["Ru", 9.059, 8.693, 15.774]]}}, "run_times": ["relaxations of the guest in the boundary's holes, on the learned potential PET-MAD (272 atoms): 782 s on 32 vCPUs (Intel Xeon).", "r²SCAN relaxation of the boundary with its guest, in our DFT code (272 atoms): 23 s on one H200.", "r²SCAN single points of the grains' perfect crystals, in our DFT code, 2 runs (2 atoms): 7 to 12 s each on one H200.", "r²SCAN relaxation of the clean boundary, in our DFT code (270 atoms): 11 s on one H200.", "relaxations of the guest in the perfect crystal's holes, on the learned potential PET-MAD (145 atoms): 63 s on 16 vCPUs (Intel Xeon).", "r²SCAN relaxation of the guest in the perfect crystal, in our DFT code, 3 runs (144 to 145 atoms): 190 to 307 s each on 16 vCPUs (AMD EPYC).", "r²SCAN single point of the perfect supercell, in our DFT code (144 atoms): 56 s on 16 vCPUs (AMD EPYC).", "r²SCAN single point of the guest in the perfect crystal, in our DFT code (145 atoms): 96 s on one H200.", "r²SCAN single point of the perfect supercell, in our DFT code (144 atoms): 72 s on one H200.", "PBEsol relaxation of the bulk, in our DFT code (2 atoms): 8 s on 16 vCPUs (AMD EPYC).", "PBEsol single point of the guest in the perfect crystal, in our DFT code (145 atoms): 54 s on one H200.", "PBEsol single point of the perfect supercell, in our DFT code (144 atoms): 40 s on one H200.", "RPBE relaxation of the bulk, in our DFT code (2 atoms): 9 s on 16 vCPUs (AMD EPYC).", "RPBE single point of the guest in the perfect crystal, in our DFT code (145 atoms): 67 s on one H200.", "RPBE single point of the perfect supercell, in our DFT code (144 atoms): 44 s on one H200.", "r²SCAN single point of the bicrystal with its guests, in our DFT code (272 atoms): 168 s on one H200.", "PBEsol single point of the bicrystal with its guests, in our DFT code (272 atoms): 91 s on one H200.", "PBEsol single points of the grains' perfect crystals, in our DFT code (2 atoms): 11 s on one H200.", "RPBE single point of the bicrystal with its guests, in our DFT code (272 atoms): 94 s on one H200.", "RPBE single points of the grains' perfect crystals, in our DFT code (2 atoms): 26 s on one H200.", "r²SCAN single point of the bicrystal, in our DFT code (270 atoms): 165 s on one H200.", "PBEsol single point of the bicrystal, in our DFT code (270 atoms): 92 s on one H200.", "RPBE single point of the bicrystal, in our DFT code (270 atoms): 92 s on one H200.", "r²SCAN transmission in our DFT code, 2 runs (399 to 400 atoms): 454 to 467 s each on one H200.", "PBEsol transmission in our DFT code, 2 runs (399 to 400 atoms): 400 to 405 s each on one H200.", "LAK transmission in our DFT code, 2 runs (399 to 400 atoms): 498 to 567 s each on one H200.", "r²SCAN relaxation of the boundary with its guests taken out again, in our DFT code (270 atoms): 22 s on one H200."]}